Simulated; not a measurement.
{"formula": "Y2O3", "space_group": "Ia-3", "property": "the band gap in LAK, TASK, mTASK or HLE17, semilocal stand-ins for a hybrid", "method": {"name": "a meta-GGA made for gaps, starting from the crystal as relaxed in r²SCAN", "program": "VASP 6.6.1", "settings": {"functional": "HLE17"}, "run_in": "HLE17", "in_general": "Each meta-GGA is self-consistent on the ground state's structure and magnetic order, without spin–orbit coupling. Against measured gaps, our mean signed errors for s–p semiconductors and for insulators over 4.5 eV were: TASK +0.1 and −0.5 eV, mTASK +0.4 and +0.5, LAK −0.2 and −2.4, HLE17 −0.3 and −1.7, and r²SCAN −0.6 and −2.5. All were low for oxides with empty d shells, and TASK averaged −0.7 in oxides and fluorides. VASP gives the levels, and our own scripts find the band edges. Any check in GPAW calls Libxc through a wrapper of our own for LAK and HLE17, and makes some of its PAW files afresh.", "caveats": ["HLE17's authors scaled its exchange and correlation empirically, partly to match semiconductors' measured band gaps, and this crystal may have been among those used."]}, "values": {"band_gap_in_HLE17_in_eV": 5.4, "excess_of_the_least_direct_gap_over_the_band_gap_in_HLE17_in_eV": 0.03}, "structure": {"cell": {"a": 10.61}, "sites": [["Y", "8a", 0, 0, 0], ["Y", "24d", 0.2825, 0, 0.25], ["O", "48e", 0.0983, 0.1408, 0.6299]], "relaxed_in": "r²SCAN", "starting_structure": "a measured one from the Crystallography Open Database"}, "notes_on_the_results": {"notes": ["Band gap in HLE17, by VASP, on the structure that r²SCAN gave: 5.40 eV, indirect, from a point near k = (0.53, 0, 0) to Γ. The least direct gap is 5.43 eV, at Γ. Here k is in the reciprocal axes of the conventional cell.", "Band gap in r²SCAN itself, by our DFT code in the ground state: 4.67 eV, indirect, from a point near k = (0.53, 0, 0) to Γ."]}, "run_times": {"this_calculation": ["VASP, HLE17 ground state and band-edge search (40 atoms, 3×3×3 k-mesh): 74 min on 16 vCPUs (AMD EPYC)."]}}